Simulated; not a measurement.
{"material": "amorphous Zr₅₁Mo₄₉", "nominal_atomic_percent": {"Mo": 49.0, "Zr": 51.0}, "how_its_cells_were_made": "The learned potential PET-MAD-S 1.6 cooled 6 melts of about 100 atoms (starting temperature 1800 to 2100 K) at 14 to 17 K/ps, with its pressure corrected to DFT's, to 45% of their starting temperature, and then to 300 K in a few ps. VASP, in r²SCAN at one k-point, without spin, then relaxed each glass's atoms and volume at 0 K. So fast a quench leaves more disorder than a real glass has, and the composition may really crystallise or unmix.", "cell": "Number 6 of 6. One cell's values scatter about the glass's.", "atoms_in_the_cell": {"Mo": 49, "Zr": 51}, "structure": {"method": "A learned potential's quench, relaxed in r²SCAN by VASP.", "cubic_cell_side_angstrom": 12.493, "positions_angstrom": {"Mo": [[7.48, 4.57, 10.3], [3.17, 4.55, 5.61], [2.86, 5.24, 3.18], [9.11, 8.78, 7.41], [2.83, 7.85, 10.06], [8.52, 12.45, 2.89], [0.76, 9.57, 7.06], [0.16, 3.92, 11.95], [11.49, 6.43, 12.23], [5.02, 11.92, 9.26], [11.18, 1.82, 10.78], [5.25, 9.44, 4.49], [10.59, 7.66, 9.97], [3.53, 8.63, 12.4], [0.57, 10.19, 4.06], [5.62, 4.75, 3.62], [4.61, 3.92, 1.25], [11.11, 9.46, 5.6], [11.78, 1.76, 5.55], [8.55, 2.36, 10.1], [5.1, 9.26, 10.06], [9.29, 9.47, 2.51], [3.2, 0.26, 1.31], [2.96, 1.12, 9.24], [9.67, 12.44, 9.97], [9.44, 6.83, 1.54], [6.63, 10.22, 2.49], [6.94, 0.45, 10.92], [7.14, 7.63, 6.19], [10.92, 11.7, 1.85], [0.93, 2.88, 9.41], [11.78, 1.77, 0.79], [10.79, 11.88, 4.25], [0.64, 8.46, 12.07], [0.64, 9.1, 9.61], [7.58, 5.02, 5.31], [5.47, 11.06, 11.95], [6.3, 2.91, 12.05], [3.04, 9.45, 5.74], [4.22, 10.28, 1.58], [8.9, 4.89, 3.11], [2.04, 7.32, 7.55], [8.61, 6.61, 11.16], [4.26, 1.06, 11.58], [3.01, 10.4, 8.17], [10.88, 9.96, 8.78], [4.31, 12.34, 6.79], [7.15, 7.68, 9.23], [8.04, 3.33, 7.68]], "Zr": [[1.98, 3.06, 1.46], [0.94, 11.98, 6.06], [7.15, 2.75, 2.79], [0.78, 0.76, 3.21], [8.28, 11.16, 0.29], [9.95, 7.15, 4.69], [1.25, 10.78, 1.33], [4.78, 7.17, 1.86], [0.85, 6.94, 4.99], [0.42, 4.46, 7.27], [11.94, 8.38, 2.31], [2.63, 10.91, 11.02], [8.3, 10.2, 4.94], [2.52, 8.42, 2.99], [10.08, 8.95, 12.34], [5.46, 2.52, 9.23], [9.71, 4.16, 0.16], [6.97, 5.37, 0.84], [11.61, 11.3, 11.55], [11.67, 7.18, 7.55], [3.15, 3.69, 11.2], [11.93, 5.21, 2.23], [0.42, 12.25, 8.98], [6.26, 10.21, 7.22], [5.93, 0.53, 1.44], [4.64, 7.84, 7.79], [7.25, 7.42, 3.32], [8.95, 5.97, 7.78], [1.31, 1.06, 11.75], [6.0, 5.27, 7.64], [10.67, 4.58, 9.7], [3.28, 11.6, 3.96], [3.87, 2.22, 3.69], [10.75, 2.03, 7.97], [0.87, 5.92, 10.09], [5.14, 6.22, 10.88], [10.49, 4.27, 5.6], [10.11, 11.73, 7.0], [4.49, 6.79, 5.05], [7.46, 0.52, 7.88], [8.0, 10.21, 9.9], [2.12, 6.11, 0.56], [6.21, 12.41, 4.55], [5.57, 2.58, 6.12], [10.48, 2.35, 3.0], [6.89, 8.46, 0.12], [8.91, 1.38, 0.38], [2.32, 2.09, 6.59], [0.84, 3.66, 4.3], [3.21, 4.74, 8.37], [8.75, 1.68, 5.34]]}}, "density": {"method": "The volume that VASP's r²SCAN gave after the learned potential's quench.", "known_error": "Against 31 measured amorphous metals it was 3% high on average, and its root-mean-square error in a change was 9%.", "g_per_cm3": 7.97}, "resistivity": {"method": "Calculated by the Kubo–Greenwood formula, in r²SCAN without spin, by our plane-wave PAW DFT code, at 500 eV on a shifted 3×3×3 mesh. The formula's delta function is broadened to a half-width of 0.1 eV at 1/e of its height. The conductivity is averaged over the axes. The structure is VASP's relaxed one, with no thermal motion, so the temperature enters only by the Fermi function. Spin–orbit coupling, localisation beyond the cell, and a real sample's impurities, voids and surfaces are left out.", "known_error": "It narrowly missed our bar on 93 measured amorphous metals with under 40% of Mn, Fe and Co. It was about 10% low on average, and the root-mean-square error of the logarithm was 26% (32% among films), against 53% for one constant. By a split made afterwards, the 71 that are based on transition metals give 21% against 28%, with 83% of clearly different pairs in the right order, where our bar is 85%. All ten that measure over 300 µΩ cm came out at 0.4 to 0.7 of that. Only one of the 93 held nitrogen, and none was a boride or phosphide of an early transition metal.", "at_300_k_microohm_cm": 129.0, "at_other_broadenings_microohm_cm": {"0.05 eV": 131.0, "0.2 eV": 128.0, "0.4 eV": 124.0}, "notes_on_the_results": {"cautions": ["Among the checked alloys that were calculated at 100 to 200 µΩ cm, one constant did as well as this method (22%), so a small difference from another such alloy may not be real."]}}, "density_of_states": {"method": "Our sums over the same levels, in r²SCAN without spin, by our plane-wave PAW DFT code, each broadened by exp(−x²/s²) with s = 0.15 eV, and counting both spins.", "known_error": "It wasn't checked against measurements. A measured Sommerfeld coefficient is larger than the bare one, by the electrons' coupling to vibrations and spins.", "at_the_fermi_level_per_ev_and_atom": 0.97}, "run_times": ["r²SCAN ground state and Kubo–Greenwood sums in our DFT code (100 atoms): 367 s on 16 vCPUs (AMD EPYC)."]}